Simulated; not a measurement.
{"material": "amorphous Si₃N₄", "defect": "Ni in place of Si", "method": "These results are calculated by density functional theory, in the hybrid HSE06 unless a key names another functional. The film is modelled by 6 periodic cells, with no surface, which were chosen from 32 for a low energy, a wide gap and few dangling bonds. First learned NEP potentials quenched them from the melt at about 20 K/ps and a chosen density, with springs against gas molecules, and the learned PET-MAD-S 1.6 annealed those. r²SCAN then aged each by keeping whichever of over 100 local disturbances lowered it, and r²SCAN+rVV10 relaxed it to zero stress. Plain r²SCAN then relaxed its atoms once more. Each site is a random Si atom of a cell. The film only relaxes about the defect, and isn't melted or annealed with it, so an impurity that was there during growth may be bonded otherwise. Our plane-wave PAW DFT code relaxed each charge at fixed volume and spin, first in r²SCAN (500 eV) from distorted starts and from the neighbouring charges' structures, and then in HSE06 (450 eV) from the best of those, at Γ. Spin–orbit coupling and zero-point motion are left out. Charged cells have Kumagai and Oba's correction, and vertical levels that of Gake et al., both in our own code, with the film's dielectric constants from perturbation theory in r²SCAN, at Γ in one to three of its cells.", "known_error": "In our tests, mostly on vacancies, H and main-group guests in oxides and nitrides, a site's thermodynamic level in HSE06 moved by 0.05 eV in VASP at the same structures (root mean square), by 0.2 in a cell four times as large, and by 0.2 with 60% more starts, which moved a mean of six sites by 0.1. Most hardly moved, and a few by 1 eV or more. Those starts moved HSE06's vertical levels by 0.4 eV, and formation energies in both HSE06 and r²SCAN by 0.2, apart from two sites in Si₃N₄. Where we compared them, HSE06's gaps of such cells lay from about 1.5 eV under measured ones (SiO₂ and AlN) to about 1 over (Nb₂O₅), so whether a level near an edge is in a real film's gap isn't settled.", "check_against_measurements": "We found no measured level of an identified defect in an amorphous nitride. In HSE06, eleven vertical levels in amorphous oxides were 0.9 eV from measured absorption, photoemission and detrapping energies (root mean square), which misses our bar of 0.6, though an absorption also has the attraction that these leave out. The error in a change was 1.2 eV, against 2.1 for predicting none. HSE06's thermodynamic levels in two silicate glasses failed against redox potentials in melts: under 80% of pairs were in order, and changes were worse than predicting none. A melt compensates each charge and these cells don't, and the errors follow the defect's charge, by about 1 eV for each unit.", "definitions": "A level is the Fermi level at which two relaxed charges are equal in energy, whatever barrier lies between them. A vertical level keeps the atoms of its first charge, and has no attraction between electron and hole. Each method's edges are its own highest filled and lowest empty levels of the same cell with nothing added. They can be tail states, and they and the film's own traps can lie on the miscoordinated atoms that a fast quench leaves. U is the level at which a charge gains an electron less that at which it loses one. It is given only at sites where every carrier is on or beside the defect, and the spin on the Ni changes in both steps with no bond between anions made or broken, so its mean needn't be the difference of the mean levels. A carrier counts as spread if under about half of it lies in a sphere of 15 atoms' volume. So small a cell can't hold a shallow, hydrogen-like state. A state with no unpaired electron is spin-restricted. Each method has its own state of each charge, which is the lowest that it found, except that one with a spread carrier has to be 0.7 eV lower to count, and one with a carrier trapped elsewhere 0.5 eV. Charges that weren't tried can be lower, as the film itself can trap further carriers. A bond is any contact within 0.45 Å of the covalent radii's sum that no third atom bridges at over 80°. Formation energies have the Fermi level at the method's own valence edge, and exchange atoms with fcc Ni and Si. They leave out what the glass itself gained, where undoing the defect shows a gain. If the Ni held all the change, its formal valence would be the charge plus 4. An atom's spin or share is that in its Voronoi cell.", "charges_tried": ["+1", "0", "−1", "−2", "−3"], "site": "4 of 6", "place_angstrom": [7.53, 9.54, 8.91], "bonds_of_the_Si_that_was_there_in_r2scan": "N at 1.71, N at 1.73, N at 1.75, N at 1.76 Å", "the_host_cells_atoms_by_number_of_bonds_in_r2scan": {"N": {"2": 3, "3": 56, "4": 5}, "Si": {"4": 46, "5": 2}}, "structure_before_relaxing_made_from_the_r2scan_host": {"lattice_angstrom": [[10.895, -0.11, -0.23], [-0.111, 10.593, 0.037], [-0.231, 0.037, 10.568]], "positions_angstrom": {"N1": [8.18, 4.23, 0.93], "N2": [6.52, 0.1, 9.46], "N3": [7.82, 9.2, 4.79], "N4": [3.16, 2.53, 0.58], "N5": [0.16, 4.86, 8.09], "N6": [5.73, 0.32, 6.84], "N7": [5.23, 3.56, 2.25], "N8": [5.9, 0.13, 4.06], "N9": [1.57, 10.33, 7.78], "N10": [7.11, 6.58, 0.59], "N11": [5.29, 4.15, 7.15], "N12": [2.09, 9.65, 10.44], "N13": [7.27, 9.54, 2.02], "N14": [4.32, 7.58, 6.56], "N15": [3.23, 3.65, 5.17], "N16": [2.48, 4.24, 2.72], "N17": [7.47, 2.34, 8.16], "N18": [1.25, 0.19, 2.22], "N19": [9.86, 2.35, 6.88], "N20": [9.54, 6.27, 9.98], "N21": [8.59, 1.46, 0.4], "N22": [4.88, 6.47, 9.06], "N23": [1.02, 7.09, 6.51], "N24": [9.58, 3.28, 4.01], "N25": [4.81, 5.26, 4.49], "N26": [6.9, 1.74, 2.34], "N27": [1.92, 1.7, 6.45], "N28": [6.91, 8.38, 7.76], "N29": [8.71, 10.39, 7.96], "N30": [4.51, 9.2, 8.72], "N31": [4.66, 8.19, 0.63], "N32": [4.71, 6.1, 1.79], "N33": [8.92, 7.16, 2.11], "N34": [7.29, 5.13, 8.63], "N35": [2.18, 9.92, 4.8], "N36": [9.76, 3.53, 9.56], "N37": [10.87, 2.75, 1.55], "N38": [7.17, 5.26, 3.31], "N39": [8.37, 8.78, 10.25], "N40": [5.85, 2.62, 10.38], "N41": [7.79, 4.11, 5.99], "N42": [1.22, 1.8, 4.05], "N43": [1.27, 2.48, 8.97], "N44": [5.33, 8.03, 3.6], "N45": [9.33, 7.93, 6.5], "N46": [3.6, 4.05, 9.38], "N47": [-0.28, 8.82, 8.97], "N48": [2.66, 8.55, 2.48], "N49": [1.31, 4.8, 0.21], "N50": [10.42, 10.21, 5.78], "N51": [2.99, 6.85, 4.39], "N52": [9.47, 0.51, 3.03], "N53": [5.72, 2.46, 4.88], "N54": [2.82, 5.52, 7.28], "N55": [0.02, 5.5, 2.73], "N56": [2.38, 7.81, 8.79], "N57": [3.78, 1.49, 3.0], "N58": [8.13, 1.24, 5.53], "N59": [3.88, 1.31, 8.79], "N60": [9.49, 5.95, 4.81], "N61": [0.95, 4.51, 5.32], "N62": [0.29, 7.95, 4.06], "N63": [0.25, 8.2, 1.18], "N64": [6.75, 6.78, 5.57], "Si65": [2.08, 3.61, 10.06], "Si66": [6.29, 0.96, 5.51], "Si67": [5.5, 5.11, 2.94], "Si68": [5.27, 7.87, 7.98], "Si69": [10.62, 7.15, 2.35], "Si70": [8.03, 5.71, 1.96], "Si71": [4.94, 7.01, 5.02], "Si72": [5.34, 6.65, 0.23], "Si73": [1.35, 0.1, 6.06], "Si74": [7.65, 8.09, 6.18], "Si75": [7.79, 5.53, 4.99], "Si76": [4.2, 5.05, 8.19], "Si77": [5.13, 0.16, 8.33], "Si78": [10.46, 7.28, 5.35], "Si79": [6.63, 3.06, 1.33], "Si80": [-0.21, 3.17, 8.38], "Si81": [4.85, 3.74, 5.55], "Si82": [8.1, 0.59, 1.91], "Si83": [1.75, 2.88, 5.28], "Si84": [2.38, 0.58, 3.5], "Si85": [2.02, 8.28, 4.08], "Si86": [7.11, 1.65, 9.69], "Si87": [3.44, 8.7, 9.91], "Si88": [10.62, 5.05, 9.49], "Si89": [6.99, 3.97, 7.55], "Si90": [8.9, 2.9, 5.45], "Si91": [9.89, 9.35, 7.28], "Si92": [9.53, 2.9, 0.5], "Si93": [7.93, 5.56, 10.0], "Si94": [7.91, 8.21, 1.15], "Si95": [9.12, -0.08, 4.68], "Si96": [0.98, 4.37, 1.87], "Si97": [1.35, 9.15, 8.96], "Si98": [4.19, 7.75, 2.26], "Si99": [2.68, 7.22, 7.19], "Si100": [3.54, 2.98, 2.14], "Si101": [11.0, 1.32, 2.58], "Si102": [2.93, 5.1, 4.26], "Si103": [5.48, 1.63, 3.37], "Si104": [6.51, 9.3, 3.63], "Si105": [1.56, 9.36, 1.39], "Si106": [1.18, 5.39, 6.84], "Si107": [2.27, 1.35, 8.1], "Si108": [10.42, 4.69, 4.07], "Si109": [8.53, 1.32, 7.27], "Si110": [9.9, 7.98, 10.1], "Si111": [4.21, 2.55, 9.93], "Ni112": [7.53, 9.54, 8.91]}}, "gap_in_hse06_ev": 4.14, "gap_in_r2scan_ev": 3.26, "levels": [{"charges": "+1/0", "above_valence_edge_in_hse06_ev": 0.09, "below_conduction_edge_in_hse06_ev": 4.05, "above_valence_edge_in_r2scan_ev": -0.28, "notes_on_hse06": ["Here a carrier lies mainly on the film's atoms beyond the defect's first neighbours at charge 0, in a trap that the film has anyway or that the defect made."]}, {"charges": "0/−1", "above_valence_edge_in_hse06_ev": 0.77, "below_conduction_edge_in_hse06_ev": 3.37, "above_valence_edge_in_r2scan_ev": 0.2, "notes_on_hse06": ["Here a carrier lies mainly on the film's atoms beyond the defect's first neighbours at charge 0, in a trap that the film has anyway or that the defect made."]}, {"charges": "−1/−2", "above_valence_edge_in_hse06_ev": 1.39, "below_conduction_edge_in_hse06_ev": 2.75, "above_valence_edge_in_r2scan_ev": 1.2}, {"charges": "−2/−3", "above_valence_edge_in_hse06_ev": 3.87, "below_conduction_edge_in_hse06_ev": 0.27, "above_valence_edge_in_r2scan_ev": 2.89}], "vertical_levels": [{"from_charge": "−1", "to_charge": "−2", "above_valence_edge_in_hse06_ev": 2.03, "below_conduction_edge_in_hse06_ev": 2.11}, {"from_charge": "−2", "to_charge": "−1", "above_valence_edge_in_hse06_ev": 0.79, "below_conduction_edge_in_hse06_ev": 3.35}, {"from_charge": "−2", "to_charge": "−3", "above_valence_edge_in_hse06_ev": 4.96, "below_conduction_edge_in_hse06_ev": -0.82, "notes_on_hse06": ["Here it lies within the conduction band."]}, {"from_charge": "−3", "to_charge": "−2", "above_valence_edge_in_hse06_ev": 1.91, "below_conduction_edge_in_hse06_ev": 2.23}], "u_by_charge_in_hse06_ev": {"−2": 2.48}, "states_in_hse06": [{"charge": "+1", "unpaired_electrons": 1, "carriers": "on or beside the defect", "lowest_of_the_charges_tried_at_fermi_levels": "below 0.09 eV", "formation_energy_in_r2scan_ev": 5.99, "correction_included_in_hse06_ev": 0.3, "bonds_of_the_added_Ni": "N at 1.83, N at 1.90, N at 1.94, N at 2.07, N at 2.24 Å", "atoms_with_most_spin": [{"atom": "Ni112", "spin": 1.0}, {"atom": "N34", "spin": 0.82, "from_the_added_atom_angstrom": 4.3, "bonds": "Si at 1.70, Si at 1.72 Å"}, {"atom": "N6", "spin": -0.66, "from_the_added_atom_angstrom": 2.5, "bonds": "Si at 1.70, Si at 1.70 Å"}, {"atom": "N2", "spin": -0.2, "from_the_added_atom_angstrom": 1.8, "bonds": "Si at 1.65, Si at 1.70, Ni at 1.83 Å"}], "other_minima": [{"uncorrected_energy_over_this_in_hse06_ev": -0.16, "unpaired_electrons": 3, "carriers": "some trapped elsewhere in the film"}, {"uncorrected_energy_over_this_in_hse06_ev": -0.16, "unpaired_electrons": 5, "carriers": "some trapped elsewhere in the film"}, {"uncorrected_energy_over_this_in_hse06_ev": -0.13, "unpaired_electrons": 1, "carriers": "some trapped elsewhere in the film"}, {"uncorrected_energy_over_this_in_hse06_ev": -0.03, "unpaired_electrons": 3, "carriers": "some trapped elsewhere in the film"}], "unpaired_electrons_tried_in_either_method": [1, 3, 5], "starts": {"HSE06": 10, "r²SCAN": 31}, "largest_force_ev_per_angstrom": 0.018, "relaxed_positions_of_atoms_that_moved_over_0.15_angstrom": {"N1": [8.16, 3.99, 1.18], "N2": [6.35, 0.36, 9.56], "N6": [5.91, 0.16, 6.95], "N20": [9.57, 6.45, 9.67], "N26": [6.82, 1.61, 2.35], "N28": [7.07, 7.84, 7.89], "N29": [8.53, 10.35, 7.91], "N30": [4.83, 9.13, 8.8], "N33": [8.93, 7.05, 2.0], "N39": [8.26, 8.51, 10.15], "N40": [5.84, 2.78, 10.41], "N47": [-0.23, 9.03, 8.99], "N56": [2.52, 7.94, 8.68], "Si68": [5.31, 7.69, 7.97], "Si70": [8.01, 5.61, 1.76], "Si86": [7.1, 1.82, 9.71], "Si93": [7.86, 6.74, 9.34], "Ni112": [7.04, 9.5, 8.81]}}, {"charge": "0", "unpaired_electrons": 2, "carriers": "some trapped elsewhere in the film", "lowest_of_the_charges_tried_at_fermi_levels": "above 0.09 eV and below 0.77 eV", "formation_energy_in_r2scan_ev": 5.71, "bonds_of_the_added_Ni": "N at 1.85, N at 1.92, N at 1.95, N at 2.14, N at 2.22 Å", "atoms_with_most_spin": [{"atom": "Ni112", "spin": 0.99}, {"atom": "N34", "spin": 0.82, "from_the_added_atom_angstrom": 4.3, "bonds": "Si at 1.71, Si at 1.72 Å"}, {"atom": "N2", "spin": -0.11, "from_the_added_atom_angstrom": 1.8, "bonds": "Si at 1.64, Si at 1.73, Ni at 1.85 Å"}], "other_minima": [{"uncorrected_energy_over_this_in_hse06_ev": 0.02, "unpaired_electrons": 4}], "unpaired_electrons_tried_in_either_method": [0, 2, 4], "starts": {"HSE06": 6, "r²SCAN": 29}, "largest_force_ev_per_angstrom": 0.027, "relaxed_positions_of_atoms_that_moved_over_0.15_angstrom": {"N1": [8.17, 4.0, 1.17], "N2": [6.31, 0.35, 9.64], "N6": [5.95, 0.14, 6.98], "N20": [9.58, 6.44, 9.67], "N28": [7.06, 7.85, 7.88], "N30": [4.83, 9.14, 8.82], "N33": [8.94, 7.05, 2.0], "N34": [7.4, 5.24, 8.65], "N39": [8.27, 8.51, 10.14], "N40": [5.84, 2.79, 10.41], "N47": [-0.22, 9.02, 8.99], "N53": [5.65, 2.35, 5.0], "N56": [2.52, 7.95, 8.69], "Si68": [5.31, 7.71, 7.98], "Si70": [8.01, 5.61, 1.75], "Si86": [7.09, 1.79, 9.73], "Si93": [7.86, 6.76, 9.32], "Ni112": [7.0, 9.55, 8.77]}}, {"charge": "−1", "unpaired_electrons": 3, "carriers": "on or beside the defect", "lowest_of_the_charges_tried_at_fermi_levels": "above 0.77 eV and below 1.39 eV", "formation_energy_in_r2scan_ev": 5.91, "correction_included_in_hse06_ev": 0.13, "bonds_of_the_added_Ni": "N at 1.85, N at 1.87, N at 1.88, N at 2.00 Å", "atoms_with_most_spin": [{"atom": "Ni112", "spin": 1.96}, {"atom": "N2", "spin": 0.32, "from_the_added_atom_angstrom": 1.9, "bonds": "Si at 1.67, Si at 1.74, Ni at 1.85 Å"}, {"atom": "N39", "spin": 0.17, "from_the_added_atom_angstrom": 1.9, "bonds": "Si at 1.67, Si at 1.70, Ni at 1.88 Å"}, {"atom": "N29", "spin": 0.16, "from_the_added_atom_angstrom": 1.9, "bonds": "Si at 1.65, Si at 1.67, Ni at 1.87 Å"}], "other_minima": [{"uncorrected_energy_over_this_in_hse06_ev": 0.26, "unpaired_electrons": 1}], "unpaired_electrons_tried_in_either_method": [1, 3], "starts": {"HSE06": 2, "r²SCAN": 26}, "largest_force_ev_per_angstrom": 0.01, "relaxed_positions_of_atoms_that_moved_over_0.15_angstrom": {"N1": [8.15, 4.02, 1.16], "N2": [6.35, 0.24, 9.63], "N6": [5.92, 0.12, 6.94], "N10": [7.13, 6.71, 0.41], "N20": [9.5, 6.49, 9.7], "N28": [7.07, 7.92, 8.03], "N38": [7.17, 5.37, 3.21], "N39": [8.52, 8.9, 10.44], "N47": [-0.24, 8.98, 8.98], "N53": [5.63, 2.36, 4.97], "Si70": [8.02, 5.64, 1.74], "Si88": [10.48, 5.1, 9.44], "Si93": [7.78, 6.51, 9.21], "Si110": [9.98, 8.1, 10.12], "Ni112": [7.47, 9.6, 9.04]}}, {"charge": "−2", "unpaired_electrons": 2, "carriers": "on or beside the defect", "lowest_of_the_charges_tried_at_fermi_levels": "above 1.39 eV and below 3.87 eV", "formation_energy_in_r2scan_ev": 7.12, "correction_included_in_hse06_ev": 0.69, "bonds_of_the_added_Ni": "N at 1.92, N at 1.93, N at 1.97, N at 2.06 Å", "atoms_with_most_spin": [{"atom": "Ni112", "spin": 1.68}], "unpaired_electrons_tried_in_either_method": [0, 2], "starts": {"HSE06": 1, "r²SCAN": 22}, "largest_force_ev_per_angstrom": 0.01, "relaxed_positions_of_atoms_that_moved_over_0.15_angstrom": {"N1": [8.17, 4.03, 1.18], "N2": [6.27, 0.31, 9.71], "N6": [5.89, 0.14, 6.95], "N10": [7.14, 6.72, 0.41], "N20": [9.5, 6.5, 9.69], "N28": [7.09, 7.85, 8.0], "N34": [7.43, 5.08, 8.63], "N38": [7.18, 5.37, 3.21], "N39": [8.56, 8.94, 10.48], "N40": [5.82, 2.83, 10.4], "N47": [-0.23, 8.98, 8.98], "N53": [5.64, 2.37, 4.97], "Si70": [8.02, 5.66, 1.73], "Si88": [10.48, 5.11, 9.44], "Si93": [7.79, 6.51, 9.18], "Si110": [9.97, 8.12, 10.13], "Ni112": [7.38, 9.6, 9.04]}}, {"charge": "−3", "unpaired_electrons": 1, "carriers": "on or beside the defect", "lowest_of_the_charges_tried_at_fermi_levels": "above 3.87 eV", "formation_energy_in_r2scan_ev": 10.0, "correction_included_in_hse06_ev": 1.62, "bonds_of_the_added_Ni": "N at 1.91, N at 1.94, N at 2.03, N at 2.07, Si at 2.66 Å", "atoms_with_most_spin": [{"atom": "Ni112", "spin": 1.38}, {"atom": "Si93", "spin": -0.28, "from_the_added_atom_angstrom": 2.7, "bonds": "N at 1.59, N at 1.77, N at 1.98, Ni at 2.66 Å"}], "other_minima": [{"uncorrected_energy_over_this_in_hse06_ev": -0.12, "unpaired_electrons": 3, "carriers": "some trapped elsewhere in the film"}], "unpaired_electrons_tried_in_either_method": [1, 3], "starts": {"HSE06": 2, "r²SCAN": 26}, "largest_force_ev_per_angstrom": 0.023, "relaxed_positions_of_atoms_that_moved_over_0.15_angstrom": {"N1": [8.18, 4.03, 1.16], "N2": [6.42, 0.14, 9.58], "N10": [7.17, 6.71, 0.51], "N20": [9.59, 6.42, 9.9], "N28": [6.77, 8.35, 7.52], "N34": [7.46, 5.22, 8.59], "N39": [8.68, 8.99, 10.64], "N63": [0.42, 8.1, 1.23], "Si70": [8.04, 5.64, 1.78], "Si93": [7.9, 6.54, 9.37], "Si94": [8.04, 8.22, 1.27], "Si110": [10.02, 8.09, 10.19], "Ni112": [7.54, 9.16, 9.08]}}]}